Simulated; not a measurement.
{"formula": "HfO2", "space_group": "P4_2/mnm", "property": "point defect", "of": {"defect": "Nb on Hf's site"}, "method": {"name": "r²SCAN supercell at one k-point, searched from several starting structures in PBEsol, relaxed in VASP, given its energies by single points in our DFT code, corrected for its size, and set against HSE06's band edges", "program": "VASP 6.6.1 for the supercells' structures, with our DFT code for their energies, our DFT code for the band edges and the permittivity, and pydefect 0.10.1 for the correction", "known_error": "Twenty donors' levels were 0.15 eV from measured ones on average, but the seven deeper than 0.1 eV were 0.4 off and the worst 1.4; formation energies were 0.5 eV off for Schottky and Frenkel pairs, nearly all in halides, and a like calculation of neutral oxygen vacancies was 0.8 eV off. All those tests but the oxygen vacancies' had VASP's energies for the supercells, and not our DFT code's. The cells weren't relaxed again in our DFT code, which would usually change the energies only slightly. A capture's relaxation and emission peak are more sensitive to that."}, "notes": ["Charges from +1 to −3 were calculated, in a supercell of 72 atoms whose images lie 9.7 Å apart. There, at one mean-value k-point, away from Γ, VASP relaxed 20 defect structures with PBEsol, and then, with r²SCAN, the best at each charge that the defect held. A relaxation stops, often at its first step in the second functional, once it is predicted to gain under 4 meV more in the first or 8 meV in the second, and that gain is counted. One that runs out of steps may have up to 50 meV left. The size correction (after Kumagai and Oba) uses a static permittivity of 25 to 29 by axis.", "The remaining notes are on the crystal's structure and ground state.", "The gap in r²SCAN is typically 20 to 30% too narrow, by our tests."], "caution": "Some of these results are doubtful; see the notes after them.", "values": {"host_band_gap_eV": 5.63, "stable_charges": [1, 0, -1, -2, -3], "transition_levels": [{"charges": "+1/0", "above_valence_band_eV": 3.79, "below_conduction_band_eV": 1.84}, {"charges": "0/-1", "above_valence_band_eV": 4.49, "below_conduction_band_eV": 1.15}, {"charges": "-1/-2", "above_valence_band_eV": 5.06, "below_conduction_band_eV": 0.58}, {"charges": "-2/-3", "above_valence_band_eV": 5.38, "below_conduction_band_eV": 0.26}], "formation_energy_with_fermi_level_at_valence_band_top_eV": {"+1": -3.31, "0": 0.48, "-1": 4.97, "-2": 10.03, "-3": 15.4}, "formation_energy_with_fermi_level_in_mid_gap_eV": -0.5, "growth_for_these_energies": {"favours_the_defect": "most", "chemical_potentials_from_elements_at_0_K_eV": {"Nb": -1.34, "Hf": -4.24}, "in_equilibrium_with": ["solid NbO₂ from the Materials Project"]}, "unpaired_electrons": {"+1": 0, "0": 1, "-1": 2, "-2": 3, "-3": 2}, "capture_of_a_carrier": {"charge_before": 0, "captures": "hole", "zero_phonon_line_eV": 3.79, "relaxation_energy_eV": null, "mean_phonon_energy_meV": null, "huang_rhys_factor": null, "classical_barrier_to_nonradiative_capture_eV": null, "emission_peak_if_radiative_eV": null, "emission_width_at_300_K_eV": null}}, "structure": {"cell": {"a": 4.838, "c": 3.22}, "sites": [["Hf", "2a", 0, 0, 0], ["O", "4f", 0.3051, 0.3051, 0]], "relaxed_in": "r²SCAN", "starting_structure": "a calculated one from the Materials Project"}, "ground_state": {"method": "r²SCAN", "program": "our DFT code", "energy_above_hull_meV_per_atom": 41, "magnetic_order": "none"}, "notes_on_the_results": {"notes": ["Aligned by the mean electrostatic potential, HSE06's valence-band top lies 0.69 eV below r²SCAN's, and its conduction-band bottom 0.47 eV above r²SCAN's, whose gap is 4.47 eV with the supercell's settings. These values leave out spin–orbit coupling, which hardly changes the ground state's gap. Unless it is said below, a deep level stays put while those edges move, so its depth changes by that edge's shift.", "The formation energies and levels are from single points in our DFT code with r²SCAN, at the same k-point, on the structures that VASP relaxed: the perfect cell's and the defect's at charges of +1, 0, −1, −2 and −3. The elements' energies are our DFT code's too, as the chemical potentials are. The structures, the spins, the orbitals that decide which states count and the relaxation that follows a capture are VASP's. So are r²SCAN's own gap and band edges above, and the energy by which the perfect crystal traps a carrier, which therefore compares only roughly with the energies here.", "At a charge of +1, it has 6 O at 2.01 to 2.04 Å, where Hf had 6 O at 2.09 Å. At a charge of 0, with one unpaired electron and 84% of the atoms' spin on one Nb, it has 6 O at 2.04 to 2.12 Å, where Hf had 6 O at 2.09 Å. At a charge of −1, with two unpaired electrons and 89% of the atoms' spin on one Nb, it has 6 O at 2.14 to 2.22 Å, where Hf had 6 O at 2.09 Å. At a charge of −2, with three unpaired electrons and 83% of the atoms' spin on one Nb, it has 6 O at 2.19 to 2.24 Å, where Hf had 6 O at 2.09 Å. At a charge of −3, with two unpaired electrons and 85% of the atoms' spin on one Nb, it has 6 O at 2.09 to 2.31 Å, where Hf had 6 O at 2.09 Å.", "At a charge of 0 the defect can capture a hole from the valence-band top, which frees 3.79 eV. The energy that the atoms then give to phonons is too sensitive to the small forces that were left on the initial structure, so it isn't given, and nor is what follows from it. Any error in HSE06's gap passes into these energies. Transitions within Nb's own d or f shells weren't calculated. The hole is taken from its band's edge, though by this method it first traps itself in this crystal, by 0.31 eV, which would lower the zero-phonon line by as much.", "Where Nb has a partly filled d or f shell, its levels are less sure, since r²SCAN misplaces such a shell. That near the conduction-band bottom, and at so high a charge, (−2/−3) may not lie in the gap at all, given the error of the correction for the cell's size.", "O₂ is taken as no richer than at 1000 K and 1 bar, and all else is at 0 K. With the Fermi level less than 3.31 eV above the valence-band top, or less than 0.67 eV below the conduction-band bottom, its energy is below zero, so it would form until it had pushed the Fermi level back.", "The level (−2/−3) lies inside r²SCAN's own conduction band, and would leave the gap if it moved with that edge to HSE06's. By this method, the last electron at a charge of −3 is bound hardly more deeply, if at all, than one that traps itself in the perfect crystal, which gains 0.15 eV with its self-interaction avoided. So it may belong or pass to the host, and that charge may not be stable. Each charge's spin was chosen at a k-point that splits degenerate levels, and in PBEsol unless another came close there, so a higher one may be the true one. Only the nearest neighbours are listed, so longer bonds may be left out. HSE06 often makes so wide a gap too narrow, by a few tenths of an eV or, in the widest, by over 2 eV, so levels may lie further from one edge or both than is given, and one just inside the true gap may be missed. The edges' error also passes into the formation energies of charged states, and of those with a shallow or localised carrier.", "The remaining notes are on the crystal's structure and ground state.", "The crystal lies 41 meV per atom above another structure of this formula, a measured one (COD 1528988) in space group P2_1/c."]}, "run_times": {"this_property": ["Our DFT code, r²SCAN single point (6 atoms, 175 k-points): 6 s on 4 vCPUs (Intel Xeon).", "Our DFT code, HSE06 single point with band energies (6 atoms, 64 k-points, bands at 1 k-point): 12 s on 16 vCPUs (Intel Xeon).", "Our DFT code, r²SCAN single point with band energies (6 atoms, 250 k-points, bands at 4 k-points): 4 s on 4 vCPUs (Intel Xeon).", "Our DFT code, r²SCAN DFPT Γ-point phonons, permittivity and Born charges with their ground state (6 atoms, 175 k-points, further k-points of its own for the field's response): 26 s on 4 vCPUs (Intel Xeon).", "pydefect, finite-size charge corrections, 24 runs: 1 to 2 s each on 4 vCPUs (AMD EPYC), summing to 47 s.", "Our DFT code, r²SCAN single point, 6 runs (72 atoms, 1 k-point): from 20 s to 3.0 min (spin-polarised, charged cell) on 4 vCPUs (Intel Xeon), summing to 9.2 min.", "Its runs, timed or not, include those on the perfect crystal, and any on an element, but not those behind its hull of competing phases."]}}